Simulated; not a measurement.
{"formula": "WMoO4", "space_group": "Cmmm", "property": "quasiparticle band gap", "method": {"name": "G₀W₀ from r²SCAN, without phonons or spin–orbit coupling", "program": "VASP 6.6.1", "known_error": "We have no test on such magnets, and in our tests on 16 magnetic insulators of 3d metals, G₀W₀ from r²SCAN missed the measured gap, mostly an optical one, by 0.35 eV on average and by 1.1 at worst, and was usually too narrow, but in one more, which r²SCAN leaves nearly without a gap, it was 2.3 eV too narrow."}, "notes": ["The remaining notes are on the crystal's structure and ground state.", "The gap in r²SCAN+U may be too narrow, but a U on Mo or W can also open a gap in a crystal that is really a metal.", "The magnetic orders were compared without spin–orbit coupling, which is strong on W, and can change which is lowest.", "r²SCAN+U can choose the wrong magnetic order, or give one to a crystal that really has none."], "caution": "The crystal's structure or ground state is in some doubt; see the notes after the results.", "structure": {"cell": {"a": 6.56, "b": 6.687, "c": 3.222}, "sites": [["W", "2a", 0, 0, 0], ["Mo", "2c", 0.5, 0, 0.5], ["O", "4g", 0.2915, 0, 0], ["O", "4j", 0, 0.1844, 0.5]], "relaxed_in": "r²SCAN+U (U = 3 eV on W and 2.7 eV on Mo)", "starting_structure": "a calculated one from the Alexandria database"}, "values": {"band_gap_eV": null}, "ground_state": {"method": "r²SCAN+U", "program": "our DFT code", "energy_above_hull_meV_per_atom": 0, "band_gap_eV": 0.43, "band_gap_with_spin_orbit_eV": 0.42, "magnetic_order": "ferromagnetic"}, "notes_on_the_results": {"notes": ["G₀W₀ gives no result, since VASP's run in r²SCAN ended with no gap, and so would screen the crystal as a metal.", "The remaining notes are on the crystal's structure and ground state.", "The gap depends on the magnetic order: on the k-points of the final runs in r²SCAN+U, an order with opposed spins at +17.7 meV per W or Mo atom has a gap about 1.1 eV wider than the given order's.", "A U works against bonds between atoms of Mo or W, and favours moments in their place: in our tests with r²SCAN, it removed the pairs of MoO₂'s measured structure, and took the real La₂Mo₂O₇ from 9 to 67 meV per atom above the hull. Here such atoms have moments and lie near enough to bond, so those moments, the structure and any gap may be false, and the crystal may seem more stable than it is."]}, "run_times": {"this_property": ["VASP, ground state for G₀W₀, unfinished (6 atoms, 8 k-points): 47 s on 16 vCPUs (AMD EPYC)."]}}